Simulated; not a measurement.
{"formula": "Ce6Mg23C", "space_group": "Fm-3m", "property": "relaxed structure and formation energy", "method": {"name": "r²SCAN", "program": "dft", "known_error": "On alloys and other crystals with few anions or none in our tests, it missed measured formation enthalpies by 0.05 eV per atom and volumes by 1.5% on average. Its competing phases and elements may have used any of our builds. Put on one zero, their energies agreed within 0.13 meV per atom in nine of ten, but about one magnetic run in fifty ended in another state."}, "notes": ["The states at the Fermi level are averaged over about 0.1 eV.", "A label such as Mg1 counts that element's sites, in the structure's order.", "Our list of phases has no other structure of this formula, so none was compared.", "r²SCAN leaves the 4f electron of trivalent Ce at the Fermi level, which can make an insulator a metal. A partly filled 4f shell has several states in r²SCAN, and a calculation can end in one that is up to 0.1 eV per atom above the lowest.", "r²SCAN can give a metal moments that are too large, or that the real one lacks, and can choose the wrong order.", "The moment on Ce is the spin alone, without the orbital moment, which opposes the spin and is usually larger."], "caution": "Some of these results are doubtful; see the notes after them.", "structure": {"cell": {"a": 14.461}, "sites": [["Ce", "24e", 0.3184, 0, 0], ["Mg", "4a", 0, 0, 0], ["Mg", "24d", 0, 0.25, 0.25], ["Mg", "32f", 0.1205, 0.1205, 0.1205], ["Mg", "32f", 0.3272, 0.3272, 0.3272], ["C", "4b", 0.5, 0.5, 0.5]], "relaxed_in": "r²SCAN", "before_relaxation": {"source": "a measured one from the Crystallography Open Database", "space_group": "Fm-3m", "cell": {"a": 14.535}, "sites": [["Ce", "24e", 0.3084, 0, 0], ["Mg", "4a", 0, 0, 0], ["Mg", "24d", 0, 0.25, 0.25], ["Mg", "32f", 0.1215, 0.1215, 0.1215], ["Mg", "32f", 0.3281, 0.3281, 0.3281], ["C", "4b", 0.5, 0.5, 0.5]]}}, "values": {"formation_energy_eV_per_atom": -0.1, "energy_above_hull_meV_per_atom": 0, "cohesive_energy_eV_per_atom": 2.46, "band_gap_eV": 0.0, "states_at_fermi_level_per_eV_per_atom": 0.62, "unenhanced_sommerfeld_coefficient_mJ_per_K2_per_mol_of_atoms": 1.45, "density_g_per_cm3": 3.1, "volume_Å3_per_atom": 25.2, "magnetic_order": "ferromagnetic", "kind_of_order_is_decided_in_this_method": false, "net_moment_μB_per_formula_unit": 7.28, "dimensions_of_bonding": 3, "is_polar": false, "nearest_neighbours_Å": {"Ce–C": 2.63, "Mg–Mg": 2.96}, "neighbours": {"Ce": "1 C at 2.63 Å, 12 Mg (4 at 3.54, 4 at 3.75 and 4 at 3.78 Å) and 4 Ce at 3.71 Å", "Mg1": "8 Mg at 3.02 Å [cube]", "Mg2": "8 Mg (4 at 2.96 and 4 at 3.17 Å) and 4 Ce at 3.75 Å [icosahedron]", "Mg3": "10 Mg (1 at 3.02, 6 at 3.17 and 3 at 3.49 Å) and 3 Ce at 3.78 Å", "Mg4": "9 Mg (3 at 2.96, 3 at 3.16 and 3 at 3.17 Å) and 3 Ce at 3.54 Å [icosahedron]", "C": "6 Ce at 2.63 Å [CCe₆ octahedron]"}, "lowest_mixture_of_other_formulas": [{"formula": "CeMg3", "space_group": "Fm-3m", "share_of_atoms": 0.532, "formation_energy_eV_per_atom": -0.096, "structure_is_from": "the Materials Project"}, {"formula": "Ce5Mg41", "space_group": "I4/m", "share_of_atoms": 0.413, "formation_energy_eV_per_atom": -0.053, "structure_is_from": "the Materials Project"}, {"formula": "Ce2C3", "space_group": "I-43d", "share_of_atoms": 0.056, "formation_energy_eV_per_atom": -0.37, "structure_is_from": "the Materials Project"}], "energy_above_that_mixture_meV_per_atom": -6}, "measured": ["Measured at 298 K: a = 14.535 Å (Wrubl et al., Inorganic Chemistry, 2015; COD 4344482). The relaxed volume is 1.5% smaller. In the measured cell, the relaxed fractional coordinates put every atom within 0.15 Å of its measured place. One Ce atom's nearest C in the measured crystal lies at 2.78 Å, and in the relaxed one those two lie 2.63 Å apart. Either the calculation or the measurement may be at fault, since published coordinates are often much less sure than the cell.", "Measured: volume 25.59 Å³/atom (298 K, diffraction)."], "notes_on_the_results": {"notes": ["DFT reaches this structure both by itself and after a learned potential has taken the relaxation's first steps. No distortion of lower symmetry was looked for, except any that an order of spins or orbitals brings, so the crystal may be unstable against one.", "The hull is built from a list of measured and predicted phases of these elements, in the same method. Most of those were relaxed by a learned potential and then loosely by DFT, which in a few left the potential's cell as it was. Where a further search of such a phase's structure and magnetic order ended lower and lowers the hull, that result counts.", "The formation energy is relative to fcc Ce, hcp Mg and graphite.", "The relaxed crystal is itself among the listed phases, one from the Materials Project, and the Materials Project or the COD lists a sample in its space group.", "The magnetic order is undecided, since the lowest states are too close to rank with confidence."]}, "run_times": {"relaxation_and_ground_state": ["The learned potential PET-MAD, first guess at the structure, which DFT may not use (30 atoms): 17 s on 4 vCPUs (AMD EPYC).", "r²SCAN single point, 2 runs (30 atoms, 16 k-points, spin-polarised): 91 to 93 s each on 4 vCPUs (AMD EPYC).", "r²SCAN single point, 16 runs (spin-polarised): from 40 s (30 atoms, 4×4×4 k-mesh, light settings) to 52 min (120 atoms, 16 k-points, light settings) on 16 vCPUs (AMD EPYC), summing to 2.2 h.", "r²SCAN single point (120 atoms, 32 k-points, spin-polarised): 48 min on 32 vCPUs (AMD EPYC).", "r²SCAN relaxation, 2 runs (30 atoms, spin-polarised): 87 s (3×3×3 k-mesh, 5 steps) and 2.6 min (4×4×4 k-mesh, 6 steps) on 16 vCPUs (AMD EPYC).", "r²SCAN single point (30 atoms, 4×4×4 k-mesh, light settings): 23 s on 4 vCPUs (AMD EPYC).", "r²SCAN single point with band energies (30 atoms, 128 k-points, bands at 32 k-points, spin-polarised): 1.8 min on 16 vCPUs (AMD EPYC).", "Together these used 62 vCPU-hours."]}}